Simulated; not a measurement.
{"material": "bilayer TaCo₂Te₃", "family": "van der Waals bilayers", "design": {"layer": "TaCo2Te3"}, "method": "The DFT code. r²SCAN+rVV10 with PAW at 500 eV (700 eV for the lattice) and 0.1 eV of Gaussian smearing, on two layers in about 14 Å or more of vacuum. The lattice and atoms are relaxed, and again with the layers pressed up to 1.2 Å closer, and the lower minimum is kept. Then one layer is moved in steps of 0.1 to 0.25 Å, and the planes of atoms are nudged. Band gaps are found on a k-mesh, where any spin–orbit shift is r²SCAN's, and any shift to HSE06 is interpolated from a mesh that may be coarser.", "check_against_measurements": {"summary": "Against the shear modes of few-layer graphene, hBN and 18 stacks of chalcogenides, measured by Raman scattering or pump and probe, the mean shear stiffness was 38% off in a change between two of them, and it met the check's bar only without Bi₂Te₃ (Zhao et al., 2014), which had been set aside beforehand. It was too low in every case, and by 26 to 62% in the tellurides, among them MnBi₂Te₄ (Bartram et al., 2022), the only magnet or ternary, and one crystal's softer direction was threefold off (Froehlicher et al., 2017). Against breathing modes the normal stiffness was too low in 17 of 20 crystals, and most of its error is from Bi₂Te₃ and MnBi₂Te₄, whose measurements others contradict. The gap was 0.15 Å wider on average than 26 bulk crystals' (Crystallography Open Database), or 0.08 Å without the four whose outermost atoms are pnictogens. The work of separation missed its bar, and at 0.19 J/m² off in a change did no better than predicting none.", "properties": {"shear stiffness": {"bar": "met", "least_change_taken_as_resolved": "40%"}, "normal stiffness": {"bar": "missed, with an error in a change of 76% on all 20 crystals, against a bar of 28%, and 104% for predicting no change", "least_change_taken_as_resolved": "80%"}, "gap between the layers": {"bar": "missed, with an error in a change of 0.33 Å, against a bar of 0.15, and 0.64 for predicting no change", "least_change_taken_as_resolved": "0.35 Å"}}, "failed": {"work of separation": "an error in a change of 0.19 J/m², against a bar of 0.10 and 0.19 for predicting no change"}}, "no_result": "The stack has no clear minimum of energy near its relaxed structure.", "run_times": ["r²SCAN+rVV10 relaxation of the lattice in the DFT code, 2 runs (24 atoms): 1,330 to 1,725 s each on 16 vCPUs (AMD EPYC).", "r²SCAN+rVV10 relaxation, 3 runs (12 to 24 atoms): 98 to 304 s each on 16 vCPUs (AMD EPYC).", "r²SCAN+rVV10 single points, 78 runs (24 atoms): 71 to 926 s each on 16 vCPUs (AMD EPYC, Intel Xeon)."]}